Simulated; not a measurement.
{"formula": "PbZr3O7", "space_group": "P2_1/m", "property": "effective masses", "method": {"name": "r²SCAN without spin–orbit coupling or phonons, as the bare bands' conductivity masses, averaged over each edge's carriers at 300 K", "program": "The DFT code and BoltzTraP2 26.3.1", "known_error": "Without spin–orbit coupling, masses in compounds of Tl, Pb, Bi, Po or At can be far off, and in our tests on two lead chalcogenides were about four times the measured ones or more."}, "notes": ["A carrier's mass is the harmonic mean over directions.", "The distance to the next band is the least at one k-point, among the states within 0.1 eV of the edge.", "Spin–orbit coupling on its heavy atoms can change the masses markedly.", "Values are capped at 50 mₑ. A heavier mass is only rough, and the interpolation's noise can make it far too light.", "Coordinates of k are in the reciprocal axes of the conventional cell.", "The remaining notes are on the crystal's structure and ground state.", "The gap in r²SCAN is typically 20 to 30% too narrow, by our tests.", "With spin–orbit coupling a gap in r²SCAN is usually too narrow, so it needn't be nearer the real one than the gap without."], "values": {"electron_mass_mₑ": 1.3, "electron_masses_by_direction_mₑ": {"along b": 0.89, "at 17° from a": 1.3, "at 17° from the normal to the ab plane": 2.7}, "electron_density_of_states_mass_mₑ": 1.2, "effective_density_of_conduction_states_at_300_K_per_cm3": 3.4e+19, "conduction_bottom_at": "zone-boundary point k = (0.5, 0, 0)", "distance_to_the_next_conduction_band_eV": 0.37, "hole_mass_mₑ": 2.3, "hole_masses_by_direction_mₑ": {"along b": 1.2, "along a": 2.1, "normal to the ab plane": "over 50"}, "hole_density_of_states_mass_mₑ": 5.2, "effective_density_of_valence_states_at_300_K_per_cm3": 3e+20, "valence_top_at": "near k = (0.5, 0.45, −0.09)", "distance_to_the_next_valence_band_eV": 0.0}, "structure": {"cell": {"a": 7.059, "b": 4.005, "c": 11.647, "beta": 97.64}, "sites": [["Pb", "2e", 0.0164, 0.25, 0.3705], ["Zr", "2e", 0.3125, 0.25, 0.9318], ["Zr", "2e", 0.4498, 0.25, 0.6061], ["Zr", "2e", 0.7623, 0.25, 0.8429], ["O", "2e", 0.0509, 0.25, 0.8592], ["O", "2e", 0.1561, 0.25, 0.5575], ["O", "2e", 0.2455, 0.25, 0.1087], ["O", "2e", 0.4475, 0.25, 0.7863], ["O", "2e", 0.5294, 0.25, 0.4312], ["O", "2e", 0.6391, 0.25, 0.0162], ["O", "2e", 0.7484, 0.25, 0.6712]], "relaxed_in": "r²SCAN", "starting_structure": "a guess, made by putting other elements into another crystal's structure, and relaxing or resizing it with learned potentials"}, "ground_state": {"method": "r²SCAN", "program": "dft", "energy_above_hull_meV_per_atom": 58, "magnetic_order": "none"}, "notes_on_the_results": {"notes": ["The valence band comes within 0.02 eV of its top at a point near k = (0.5, 0.45, −0.39) too.", "Holes, whose edge lies at a point near k = (0.5, 0.45, −0.09): 1.24 mₑ along b, 2.11 along a and over 450 normal to the ab plane, with a harmonic mean of 2.34. Their band comes within 0.02 eV of that edge at a point near k = (0.5, 0.45, −0.39). Their density-of-states mass, with all bands and valleys, is 5.19 mₑ. At the edge's own wavevector, the next band lies 0.09 eV lower. Among the states within 0.1 eV of the edge, that vertical distance falls to zero."]}, "run_times": {"this_property": ["r²SCAN single point with band energies, 6 runs (22 atoms, 30 k-points): from 8 s (bands at 48 k-points) to 32 s (bands at 320 k-points) on 16 vCPUs (AMD EPYC), summing to 2.1 min.", "r²SCAN single point with band energies (22 atoms, 30 k-points, bands at 1 k-point): 9 s on 4 vCPUs (AMD EPYC).", "BoltzTraP2, band interpolation and Boltzmann transport (22 atoms, 5 bands, 793 irreducible k-points): 25 s on 4 vCPUs (AMD EPYC).", "Together these used 36 vCPU-minutes."]}}